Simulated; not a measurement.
{"formula": "Sc2PtZn3", "space_group": "Fmmm", "property": "plasma frequency and Fermi velocity", "method": {"name": "r²SCAN", "program": "The DFT code and BoltzTraP2 26.3.1", "known_error": "In our tests on 28 metals, its plasma frequencies missed the measured ones by 13% in the median and were mostly too high, most of all in the magnets Fe and FeSn, at 1.7 and 2.6 times the measured."}, "notes": ["BoltzTraP2 interpolated the bands from 1240 irreducible k-points. The sums over the Fermi surface are at 300 K, without spin–orbit coupling. The plasma frequency is Drude's, unscreened. All electrons are taken to have one mean free path λ, which isn't calculated. Correlations that make electrons heavier are left out."], "structure": {"cell": {"a": 6.167, "b": 8.75, "c": 15.031}, "sites": [["Sc", "8f", 0.25, 0.25, 0.25], ["Sc", "8g", 0.2452, 0, 0], ["Pt", "8i", 0, 0, 0.1644], ["Zn", "8i", 0, 0, 0.3347], ["Zn", "16m", 0, 0.2457, 0.4178]], "relaxed_in": "r²SCAN", "starting_structure": "a calculated one from the Alexandria database"}, "values": {"plasma_frequency_eV": 4.18, "rms_fermi_velocity_1e5_m_per_s": 4.92, "resistivity_times_mean_free_path_1e-16_ohm_m2": 14.9, "lowest_plasma_frequency_eV": 3.17, "highest_plasma_frequency_eV": 5.28, "resistivity_times_mean_free_path_along_best_axis_1e-16_ohm_m2": 9.48, "resistivity_times_mean_free_path_along_worst_axis_1e-16_ohm_m2": 25.1}, "ground_state": {"method": "r²SCAN", "program": "dft", "energy_above_hull_meV_per_atom": 44, "magnetic_order": "none"}, "notes_on_the_results": {"notes": ["The plasma frequency is 5.28 eV along a, 3.80 along b and 3.17 along c, with a root mean square of 4.18. On their own k-mesh, these sums have 0.47 states per eV and atom at the Fermi level.", "The resistivity times λ is 9.48 × 10⁻¹⁶ Ω m² along a, 17.8 along b and 25.1 along c, with a harmonic mean of 14.9."]}, "run_times": {"this_property": ["r²SCAN single point with band energies, 7 runs (12 atoms, 240 k-points): from 10 s (bands at 70 k-points) to 48 s (bands at 1,240 k-points) on 16 vCPUs (AMD EPYC), summing to 3.1 min.", "BoltzTraP2, band interpolation and Boltzmann transport, 4 runs (12 atoms, 9 bands): from 4 s (70 irreducible k-points) to 14 s (1,240 irreducible k-points) on 4 vCPUs (AMD EPYC), summing to 32 s.", "Together these used 52 vCPU-minutes."]}}